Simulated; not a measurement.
{"series": "Adatoms on monolayer MoS₂ under 3% of biaxial tension", "what_changes": "the adatom", "about": "These values are gathered from the members' own records, and the series may have further members that aren't given here. A pair of members is compared in the methods that have both. The methods disagree on it if two put it in opposite orders, each by more than any stated margin, and it's otherwise too close to tell if one is within that margin. Signs are counted likewise. A percentage is null where the mean size is within the margin. Agreement between methods doesn't show that they're right.", "quantities": [{"quantity": "barrier for hopping, in the easiest direction, in eV", "methods_and_checks": ["Plane-wave PAW in the DFT code. Sites and paths were searched on a learned potential that was corrected to each member's first method, and were converged in every semilocal one, while any hybrid's values are single points. A barrier for hopping is the highest saddle on the lowest route that was found from the adatom's lowest site to a copy of it, less that site's energy. On flat faces, mostly of metals, r²SCAN+rVV10's barriers have a median error of 26% against 87 measurements, which misses our mark of 20%. Only 9 of them weren't on metals."], "members": [{"member": "Al", "note": "Its own record lists a doubt.", "r²SCAN+rVV10": 0.284, "rev-vdW-DF2": 0.247, "PBEsol": 0.304, "HSE06": 0.267}, {"member": "Ti", "note": "Its own record lists a doubt.", "r²SCAN+rVV10": 0.409, "rev-vdW-DF2": 0.798, "PBEsol": 0.892, "HSE06": 0.4}, {"member": "Mn", "note": "Its own record lists a doubt.", "r²SCAN+rVV10": 0.267, "rev-vdW-DF2": 0.599, "PBEsol": 0.735, "HSE06": 0.21}, {"member": "Ni", "note": "Its own record lists a doubt.", "r²SCAN+rVV10": 0.817, "rev-vdW-DF2": 0.746, "PBEsol": 0.822, "HSE06": 0.696}, {"member": "Cu", "note": "Its own record lists a doubt.", "r²SCAN+rVV10": 0.445, "rev-vdW-DF2": 0.282, "PBEsol": 0.38, "HSE06": 0.368}, {"member": "Mo", "note": "Its own record lists a doubt.", "r²SCAN+rVV10": 1.615, "rev-vdW-DF2": 2.013, "PBEsol": 1.988, "HSE06": 1.436}, {"member": "Ru", "note": "Its own record lists a doubt.", "r²SCAN+rVV10": 0.793, "rev-vdW-DF2": 0.843, "PBEsol": 0.917, "HSE06": 0.773}, {"member": "Ag", "r²SCAN+rVV10": 0.069, "rev-vdW-DF2": 0.061, "PBEsol": 0.08, "HSE06": 0.088}, {"member": "Ir", "r²SCAN+rVV10": 0.577, "rev-vdW-DF2": 0.581, "PBEsol": 0.652, "HSE06": 0.644}, {"member": "Pt", "r²SCAN+rVV10": 0.669, "rev-vdW-DF2": 0.65, "PBEsol": 0.694, "HSE06": 0.662}, {"member": "Au", "r²SCAN+rVV10": 0.061, "rev-vdW-DF2": 0.041, "PBEsol": 0.04, "HSE06": 0.07}], "agreement": {"margin": 0.02, "all methods": {"on_each_member's_sign": {"agree": 11, "disagree": 0}, "on_each_pair's_order": {"agree": 44, "disagree": 9, "too_close_to_tell": 2}}, "rev-vdW-DF2 against r²SCAN+rVV10": {"on_each_member's_sign": {"agree": 11, "disagree": 0}, "on_each_pair's_order": {"agree": 46, "disagree": 6, "too_close_to_tell": 3}, "mean_difference": 0.0777, "mean_absolute_difference_as_percent_of_the_mean_size": 24.8, "mean_absolute_difference_in_changes_between_members_as_percent_of_their_mean_size": 44.5}, "PBEsol against r²SCAN+rVV10": {"on_each_member's_sign": {"agree": 11, "disagree": 0}, "on_each_pair's_order": {"agree": 45, "disagree": 8, "too_close_to_tell": 2}, "mean_difference": 0.136, "mean_absolute_difference_as_percent_of_the_mean_size": 27.8, "mean_absolute_difference_in_changes_between_members_as_percent_of_their_mean_size": 45.8}, "HSE06 against r²SCAN+rVV10": {"on_each_member's_sign": {"agree": 11, "disagree": 0}, "on_each_pair's_order": {"agree": 50, "disagree": 2, "too_close_to_tell": 3}, "mean_difference": -0.0356, "mean_absolute_difference_as_percent_of_the_mean_size": 9.7, "mean_absolute_difference_in_changes_between_members_as_percent_of_their_mean_size": 16.3}}}, {"quantity": "adsorption energy, in eV", "methods_and_checks": ["Plane-wave PAW in the DFT code. Sites and paths were searched on a learned potential that was corrected to each member's first method, and were converged in every semilocal one, while any hybrid's values are single points. An adsorption energy is from the clean slab and the free atom, and is negative where the atom binds. Against 26 measured adsorption energies of metal atoms, nearly all on metals, r²SCAN+rVV10's median error is 26% (0.53 eV; always guessing the measured median gives 15%), and it binds too strongly in 21. That misses our mark of 10%."], "members": [{"member": "Al", "note": "Its own record lists a doubt.", "r²SCAN+rVV10": -1.992, "rev-vdW-DF2": -1.906, "PBEsol": -2.017, "HSE06+D3(BJ)": -2.21}, {"member": "Ti", "note": "Its own record lists a doubt.", "r²SCAN+rVV10": -2.718, "rev-vdW-DF2": -3.174, "PBEsol": -3.503, "HSE06+D3(BJ)": -2.873}, {"member": "Mn", "note": "Its own record lists a doubt.", "r²SCAN+rVV10": -1.465, "rev-vdW-DF2": -1.449, "PBEsol": -1.962, "HSE06+D3(BJ)": -1.372}, {"member": "Ni", "note": "Its own record lists a doubt.", "r²SCAN+rVV10": -3.391, "rev-vdW-DF2": -3.54, "PBEsol": -4.155, "HSE06+D3(BJ)": -2.529}, {"member": "Cu", "note": "Its own record lists a doubt.", "r²SCAN+rVV10": -2.051, "rev-vdW-DF2": -1.544, "PBEsol": -1.935, "HSE06+D3(BJ)": -1.866}, {"member": "Mo", "note": "Its own record lists a doubt.", "r²SCAN+rVV10": -2.693, "rev-vdW-DF2": -3.405, "PBEsol": -3.546, "HSE06+D3(BJ)": -3.267}, {"member": "Ru", "note": "Its own record lists a doubt.", "r²SCAN+rVV10": -3.023, "rev-vdW-DF2": -3.339, "PBEsol": -3.894, "HSE06+D3(BJ)": -2.871}, {"member": "Ag", "r²SCAN+rVV10": -0.931, "rev-vdW-DF2": -0.75, "PBEsol": -0.871, "HSE06+D3(BJ)": -1.038}, {"member": "Ta", "note": "Its own record lists a doubt, and the adatom is only metastable on the surface. A rearranged structure has an adsorption energy of -5.36 eV in r²SCAN+rVV10.", "r²SCAN+rVV10": -4.15, "rev-vdW-DF2": -4.11, "PBEsol": -4.65, "HSE06+D3(BJ)": -4.462}, {"member": "W", "note": "Its own record lists a doubt, and the adatom is only metastable on the surface. A rearranged structure has an adsorption energy of -4.36 eV in r²SCAN+rVV10.", "r²SCAN+rVV10": -3.233, "rev-vdW-DF2": -3.789, "PBEsol": -4.079, "HSE06+D3(BJ)": -3.489}, {"member": "Ir", "r²SCAN+rVV10": -3.389, "rev-vdW-DF2": -3.642, "PBEsol": -4.278, "HSE06+D3(BJ)": -3.327}, {"member": "Pt", "r²SCAN+rVV10": -3.325, "rev-vdW-DF2": -3.292, "PBEsol": -3.819, "HSE06+D3(BJ)": -3.189}, {"member": "Au", "r²SCAN+rVV10": -1.064, "rev-vdW-DF2": -0.931, "PBEsol": -1.058, "HSE06+D3(BJ)": -0.955}], "agreement": {"margin": 0.02, "all methods": {"on_each_member's_sign": {"agree": 13, "disagree": 0}, "on_each_pair's_order": {"agree": 62, "disagree": 14, "too_close_to_tell": 2}}, "rev-vdW-DF2 against r²SCAN+rVV10": {"on_each_member's_sign": {"agree": 13, "disagree": 0}, "on_each_pair's_order": {"agree": 69, "disagree": 8, "too_close_to_tell": 1}, "mean_difference": -0.111, "mean_absolute_difference_as_percent_of_the_mean_size": 10.3, "mean_absolute_difference_in_changes_between_members_as_percent_of_their_mean_size": 33.8}, "PBEsol against r²SCAN+rVV10": {"on_each_member's_sign": {"agree": 13, "disagree": 0}, "on_each_pair's_order": {"agree": 72, "disagree": 5, "too_close_to_tell": 1}, "mean_difference": -0.488, "mean_absolute_difference_as_percent_of_the_mean_size": 20.1, "mean_absolute_difference_in_changes_between_members_as_percent_of_their_mean_size": 38.5}, "HSE06+D3(BJ) against r²SCAN+rVV10": {"on_each_member's_sign": {"agree": 13, "disagree": 0}, "on_each_pair's_order": {"agree": 64, "disagree": 12, "too_close_to_tell": 2}, "mean_difference": -0.00177, "mean_absolute_difference_as_percent_of_the_mean_size": 9.6, "mean_absolute_difference_in_changes_between_members_as_percent_of_their_mean_size": 32.0}}}]}